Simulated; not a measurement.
{"formula": "Ca3NiCl8", "space_group": "R-3m", "property": "effective masses", "method": {"name": "r²SCAN+U+rVV10 without spin–orbit coupling or phonons, as the bare bands' conductivity masses, averaged over each edge's carriers at 300 K", "program": "The DFT code and BoltzTraP2 26.3.1"}, "notes": ["A carrier's mass is the harmonic mean over directions.", "The distance to the next band is the least at one k-point, among the states within 0.1 eV of the edge.", "The masses are averaged over magnetic domains.", "The moments are held in their order, which a real crystal may have lost at 300 K. Another order, even of nearly the same energy, can halve or double a heavy mass.", "These masses can depend strongly on the U, and with the same U two codes differed by a quarter in one of our tests. Real carriers in such a crystal may hop as small polarons, which are left out.", "The remaining notes are on the crystal's structure and ground state.", "In our tests on five chlorides and bromides, the gap in r²SCAN with a U was up to 1.5 eV too narrow.", "r²SCAN+U+rVV10 can choose the wrong magnetic order, or give one to a crystal that really has none."], "caution": "Some of these results are doubtful; see the notes after them.", "structure": {"cell": {"a": 7.855, "c": 17.256}, "sites": [["Ca", "9d", 0.5, 0, 0.5], ["Ni", "3b", 0, 0, 0.5], ["Cl", "6c", 0, 0, 0.2492], ["Cl", "18h", 0.1508, 0.8492, 0.5793]], "relaxed_in": "r²SCAN+U+rVV10 (U = 2.4 eV on Ni)", "starting_structure": "a calculated one from the Alexandria database"}, "values": {"electron_mass_mₑ": 6.3, "electron_masses_by_direction_mₑ": {"in the ab plane": 6.1, "along c": 7.0}, "electron_density_of_states_mass_mₑ": 6.0, "effective_density_of_conduction_states_at_300_K_per_cm3": 3.7e+20, "distance_to_the_next_conduction_band_of_its_spin_eV": 0.01, "hole_mass_mₑ": 2.9, "hole_masses_by_direction_mₑ": {"in the ab plane": 4.2, "along c": 1.8}, "hole_density_of_states_mass_mₑ": 4.3, "effective_density_of_valence_states_at_300_K_per_cm3": 2.2e+20, "distance_to_the_next_valence_band_of_its_spin_eV": 0.03}, "ground_state": {"method": "r²SCAN+U+rVV10", "program": "dft", "energy_above_hull_meV_per_atom": 61, "magnetic_order": "antiferromagnetic"}, "notes_on_the_results": {"notes": ["The magnetic cell is twice as large as the crystal's primitive cell. That folds the bands, so the next band can be the same one, brought from another wavevector.", "The remaining notes are on the crystal's structure and ground state.", "The crystal's relaxation began in space group C2/m with 12 atoms in the primitive cell, and ended within 0.03 Å of the higher symmetry of space group R-3m.", "The spins lie 7.3 Å or more apart and hardly couple, so they would be paramagnetic at all but the lowest temperatures."], "on_the_method": {"known_error": "We have no test on magnets or on bands as narrow as its electrons', whose masses depend strongly on the functional and the U, and whose real carriers often hop as small polarons."}}, "run_times": {"this_property": ["r²SCAN+U+rVV10 single point with band energies, 6 runs (24 atoms, 72 k-points, spin-polarised): from 66 s (bands at 1 k-point) to 6.3 min (bands at 320 k-points) on 16 vCPUs (Intel Xeon), summing to 22 min.", "BoltzTraP2, band interpolation and Boltzmann transport (24 atoms, 16 bands, 473 irreducible k-points): 5 s on 4 vCPUs (AMD EPYC).", "Together these used 5.8 vCPU-hours."]}}